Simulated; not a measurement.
{"formula": "CaNi(SO4)2", "space_group": "C2/m", "property": "orbital make-up of the electronic states", "method": {"name": "r²SCAN+U (U = 2.4 eV on Ni), with Löwdin's projections of the states", "program": "our DFT code", "known_error": "In our tests on eleven compounds of Cr to Ni, VASP's U, which acts on other orbitals than our DFT code's, gave the d states 1 to 9 points more of the valence edge, in one made the lowest empty state another band's, and moved the d states' centre up by up to 0.4 eV and the anion's p down by up to 0.6 in the five where those were compared, while another choice of orbitals often changes a share by 10 to 60% of itself."}, "notes": ["Our DFT code projects the states on free atoms' orbitals, made orthogonal by Löwdin's method, and our own script averages over energy, so counts and shares are approximate.", "A shell's centre is the mean energy of the middle 80% of its filled states, over all its element's atoms, and its marks are the means around their 10% and 90% points. Its count includes its share of the bonds, so a formally empty shell has one too.", "What a shell has below the lowest energy that is counted, as in the 2s bands of N, O and F, is left out, so its count can be short.", "Energies are from the valence-band top, and states are counted down to −12 eV. A shell may have gaps between its marks, so its centre is a mean and needn't be a level. Weight in a distant band can pull a mark far out, and the centre too.", "The U lowers the filled states of the shell that it acts on and raises the empty ones, so these figures depend on its size.", "The shares of the highest filled and the lowest empty state are means over any states that are degenerate with them. Those within 0.3 eV can differ, since a flatter band nearby can outweigh that state.", "The rest of the states lies in shells that aren't named, such as most elements' outer s, or in no orbital, as between the atoms. Most metals' empty p shells aren't projected on, so their neighbours' counts and shares take in part of that weight.", "The empty d shell of Ca is projected on for the shares, and not for the counts.", "The d shell of Ca is wide enough to take in part of the neighbours' states, so its weight in the filled states can be too high.", "The remaining notes are on the crystal's structure and ground state.", "In our tests on oxides of divalent Mn or Ni, the gap in r²SCAN with a U was mostly too narrow, by up to 1.8 eV.", "r²SCAN+U can choose the wrong magnetic order, or give one to a crystal that really has none."], "values": {"filled_shells": {"Ni 3d": {"electrons_per_atom": 8.2, "centre_eV": -2.37, "lower_mark_eV": -5.0, "upper_mark_eV": -0.7}, "S 3p": {"electrons_per_atom": 1.2, "centre_eV": -6.41, "lower_mark_eV": -7.2, "upper_mark_eV": -3.5}, "O 2p": {"electrons_per_atom": 5.0, "centre_eV": -3.19, "lower_mark_eV": -7.2, "upper_mark_eV": -0.6}}, "shares_within_0.3_eV_of_the_valence_band_top_percent": {"O 2p": 80, "Ni 3d": 18, "the rest": 1}, "shares_within_0.3_eV_of_the_conduction_band_bottom_percent": {"Ni 3d": 86, "O 2p": 7, "S 3p": 1, "the rest": 5}, "shares_of_the_highest_filled_state_percent": {"O 2p": 79, "Ni 3d": 19, "the rest": 1}, "shares_of_the_lowest_empty_state_percent": {"Ni 3d": 87, "O 2p": 7, "S 3p": 1, "the rest": 4}}, "structure": {"cell": {"a": 7.978, "b": 5.217, "c": 6.996, "beta": 92.4}, "sites": [["Ca", "2a", 0, 0, 0], ["Ni", "2c", 0, 0, 0.5], ["S", "4i", 0.3636, 0, 0.7251], ["O", "4i", 0.248, 0, 0.5589], ["O", "4i", 0.2827, 0, 0.91], ["O", "8j", 0.0272, 0.2667, 0.2799]], "relaxed_in": "r²SCAN+U (U = 2.4 eV on Ni)", "starting_structure": "a calculated one from the Alexandria database"}, "ground_state": {"method": "r²SCAN+U", "program": "our DFT code", "energy_above_hull_meV_per_atom": 15, "magnetic_order": "antiferromagnetic"}, "run_times": {"this_property": ["Our DFT code, r²SCAN+U single point with density of states, 2 runs (24 atoms, 72 k-points, 672-point k-mesh for the density of states, spin-polarised): 93 s to 1.9 min each on 16 vCPUs (AMD EPYC).", "Of these, the runs added for the analysis of the shells (methods run: r²SCAN+U) used 25 vCPU-minutes.", "Of these, the runs added for the analysis of the band edges (methods run: r²SCAN+U) used 31 vCPU-minutes.", "A calculation may also rest on runs that weren't added for it."]}}